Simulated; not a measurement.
{"formula": "Y4Ti3SnO14", "space_group": "R-3m", "property": "dielectric response", "method": {"name": "r²SCAN perturbation theory, at 0 K", "program": "dft", "known_error": "In our tests against measurements, in r²SCAN, electronic permittivities under 5, in transition metals' compounds, were typically 10% off (4 crystals)."}, "notes": ["The indices and the reflectance, at normal incidence, hold well below the gap and above the vibrations, and the polarisability is by Clausius and Mossotti's relation. A single permittivity is a mean over directions, and the single index and the reflectance follow from the mean electronic permittivity. The principal indices are listed lowest first, and the birefringence is their spread.", "Tensors have x along a and y in the plane of a and b, and a Born tensor is that of the atom at its site's listed position, with a row for each direction of the field. An element's sites are numbered in the structure's order.", "The listed frequencies are harmonic, at Γ and transverse, with each degenerate set given once, and a negative one is imaginary. Stability away from Γ wasn't calculated.", "The values leave out spin–orbit coupling.", "The remaining notes are on the crystal's structure and ground state.", "In a wide-gap oxide of Ti, V, Nb, Ta, Mo or W, the gap in r²SCAN is typically 0 to 15% below the measured edge of absorption, by our tests."], "caution": "Some of these results are doubtful; see the notes after them.", "values": {"static_permittivity": null, "electronic_permittivity": 4.96, "ionic_permittivity": null, "refractive_index": 2.23, "principal_refractive_indices": [2.182, 2.25, 2.25], "birefringence": 0.068, "reflectance_below_the_gap": 0.145, "electronic_polarisability_Å3_per_formula_unit": 35.8, "static_permittivity_tensor": null, "electronic_permittivity_tensor": [[5.06, 0, 0], [0, 5.06, 0], [0, 0, 4.76]], "born_charges_e": [{"site": "Y1", "mean": 3.94, "tensor": [[3.91, 0, 0], [0, 3.91, 0], [0, 0, 3.99]]}, {"site": "Y2", "mean": 3.91, "tensor": [[3.68, 0, 0], [0, 4.05, 0.12], [0, 0.17, 4.01]]}, {"site": "Ti", "mean": 6.26, "tensor": [[6.67, 0, 0], [0, 6.36, 0.85], [0, 0.31, 5.75]]}, {"site": "Sn", "mean": 4.55, "tensor": [[4.55, 0, 0], [0, 4.55, 0], [0, 0, 4.57]]}, {"site": "O1", "mean": -2.65, "tensor": [[-2.6, 0, 0], [0, -2.6, 0], [0, 0, -2.76]]}, {"site": "O2", "mean": -2.99, "tensor": [[-2.89, -1.16, -0.16], [-1.16, -4.23, 0.09], [-0.21, 0.12, -1.83]]}, {"site": "O3", "mean": -2.63, "tensor": [[-2.27, 0.17, 0.35], [0.17, -2.07, -0.2], [0.31, -0.18, -3.55]]}], "infrared_active_frequencies_cm-1": [-41, -27, 76, 79, 138, 143, 152, 192, 201, 218, 248, 277, 304, 308, 367, 369, 412, 425, 431, 458, 462, 533, 580, 654], "permittivity_that_each_adds": null, "other_optical_frequencies_cm-1": [-62, 102, 245, 281, 282, 295, 306, 351, 433, 440, 508, 540, 551, 555, 572, 581, 755, 784], "highest_polar_longitudinal_frequency_cm-1": 732}, "structure": {"cell": {"a": 7.197, "c": 17.6}, "sites": [["Y", "3a", 0, 0, 0], ["Y", "9d", 0.5, 0, 0.5], ["Ti", "9e", 0.5, 0, 0], ["Sn", "3b", 0, 0, 0.5], ["O", "6c", 0, 0, 0.1241], ["O", "18h", 0.1353, 0.8647, 0.69], ["O", "18h", 0.1437, 0.8563, 0.4439]], "relaxed_in": "r²SCAN", "starting_structure": "a calculated one from the Materials Project"}, "ground_state": {"method": "r²SCAN", "program": "dft", "energy_above_hull_meV_per_atom": 10, "magnetic_order": "none"}, "notes_on_the_results": {"notes": ["The static permittivity is too unsure to count as a result. A vibration at Γ is imaginary, at 62i cm⁻¹, so in r²SCAN the crystal would distort, unless zero-point motion or heat holds it. The ions' response holds only at a minimum. Moving the atoms along the vibration at 62i cm⁻¹ would lower the space group to R32. From the electrons and the real vibrations alone, the static permittivity would be 46.9 in the plane of a and b and 63.1 along c, with a mean of 52.3. That leaves out a polar vibration that came out imaginary or at zero, so a real crystal's value may be far higher for a field along that vibration's dipole.", "The lowest optical vibration's kinetic energy is 99% Ti, and the highest one's 100% O.", "The structure's symmetry forbids piezoelectricity."]}, "run_times": {"this_property": ["r²SCAN DFPT Γ-point phonons, permittivity and Born charges with their ground state (22 atoms, 50 k-points, further k-points of its own for the field's response): 41 s on 16 vCPUs (AMD EPYC)."]}}